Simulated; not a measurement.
{"material": "amorphous SiO₂/largely crystalline HfO₂ with an oxide layer of 50% Dy and 50% Ga", "family": "dipole layers between amorphous silica and largely crystalline hafnia", "design": {"dopant": "Ga", "codopant": "Dy", "share": 50}, "added_cations_1e14_per_cm2": {"Dy": 3.63, "Ga": 3.63}, "method": "Learned potentials made this structure. NEP89 quenched the two films, and PET-MAD relaxed them, and then, with every mass set to 25 u, melted the middle of the stack at 5000 K, held it at 3200 K for 4.5 ps, cooled it to 1400 K in 9 ps and then to 100 K, and relaxed it. r²SCAN in our DFT code at 500 eV (PAW, Γ point, dipole correction) then relaxed it for up to 12 steps, towards 0.12 eV/Å. Atoms tagged 0 stayed where the potentials put them, and those tagged 2 moved as one body. The undoped stacks' and crystalline oxides' values were calculated beforehand in our DFT code, with the same PAW files. A threshold shift is the vacuum step of a blank, which is the same stack with a layer of HfO₂, less this stack's. The learned potential is poor for open 4f shells, so it melted Y in place of Dy, and only the DFT relaxation tells the two apart. There Dy is trivalent, with its 4f electrons held in the core, so their levels are left out of the gap.", "check_against_measurements": "This method missed its check: for six elements, differences between mean shifts were 0.32 V off, where 0.25 was allowed and predicting no change gives 0.44. That supports a large change's direction, and not its size. The other quantities are unchecked. Measured with Dy alone, in other stacks: about −0.25 V from a 1 nm cap, of which an unknown share reached the interface (Van Elshocht et al., Journal of Vacuum Science and Technology B 27, 209, 2009). No measured shift was compared for Ga.", "limits": "There is no silicon channel, gate metal or fixed charge, and the layer was put at the interface by hand. The potentials have no explicit long-range electrostatics. PET-MAD's energies favour large dipoles more than r²SCAN's do, so it probably exaggerates differences between layers. The slab's free faces can set its gap. The melt's height is fixed by an assumed volume for each oxide, which the added thickness mostly repeats.", "note": "This is one small glass. Its step scatters from glass to glass by 0.6 to 1.2 V, depending on the layer, so only the mean of many is a prediction. A state's shares are as our DFT code divides it among the atoms, and another division would give other shares.", "caution": "Some of these results are doubtful; see the notes after them.", "zero_of_the_shifts": "The blank only adds HfO₂ to HfO₂, which should shift nothing, yet its vacuum step lies 0.26 ± 0.05 V from that of the stack with no layer, for an unknown cause. So the zero of these shifts is unsure by about that much, and those from the blank were mostly more negative than the measured ones. This layer's mean shift is negative from the blank and positive from the stack with no layer, so the calculation doesn't show which way it moves a threshold.", "threshold_shift_of_all_cells_V": {"mean": -0.204, "standard_error": 0.069, "cells": 127, "mean_from_the_stack_with_no_layer": 0.061}, "r2SCAN": {"vacuum_step_hafnia_less_silica_eV": 0.308, "slab_gap_eV": 3.359, "highest_filled_state_shares": {"Si": 0.0, "O": 0.96, "Hf": 0.04, "Dy": 0.0, "Ga": 0.0}, "lowest_empty_state_shares": {"Si": 0.4, "O": 0.58, "Hf": 0.0, "Dy": 0.01, "Ga": 0.0}, "threshold_shift_V": -2.221, "largest_force_left_eV_per_angstrom": 0.114, "dopants": {"Dy": {"effective_coordination_number": 5.4, "oxygen_bond_angstrom": 2.279, "share_of_its_oxygens_on_Si": 0.47, "share_of_its_oxygens_on_Hf": 0.47}, "Ga": {"effective_coordination_number": 4.2, "oxygen_bond_angstrom": 1.875, "share_of_its_oxygens_on_Si": 0.13, "share_of_its_oxygens_on_Hf": 0.73}}, "Si_O_Si_bridges": 43, "oxygens_on_one_Si": 9, "O_O_bonds": 0}, "structure_from_the_learned_potentials": {"cell_angstrom": [10.5, 10.5, 29.0], "elements": "Si Si O O O O Si Si O Si Si Si O O Si O O O O O Si Si Si O Si Si O O Si Si O Si O O O O O Si Si O O O O O O O O O O O Si O Si O O O Si O O O Si O O O O O O O O Si Si O O O O O O O O Hf Hf O Hf Hf O O Hf O O Hf Hf O O O Hf O O O O O O O Hf O O Hf Hf Hf Hf O O Hf Hf O O O Hf Hf O O O O O O Hf O O Hf Hf O O O O Hf O O Hf O O O Hf O Hf O Dy Ga O Dy O O O Ga O O Ga O O O Ga Dy O O Dy O", "tags": "01010001011101111101010101100000111011110001101110110101101000011001101012222211222222211221121212121111111222211221222111212212121221111122111111111111111111111111", "positions_angstrom": [[0.085, 1.847, 6.319], [0.924, 7.931, 9.161], [5.733, 1.923, 8.982], [3.487, 1.505, 11.668], [9.48, 2.924, 5.688], [9.494, 8.159, 6.259], [8.336, 3.964, 6.315], [10.446, 8.005, 14.546], [6.788, 7.422, 6.029], [3.07, 3.008, 11.327], [6.792, 2.083, 10.177], [3.587, 0.267, 12.727], [6.843, 3.628, 5.74], [0.765, 8.244, 10.744], [4.124, 8.077, 11.298], [1.498, 3.237, 11.614], [3.872, 6.798, 14.037], [0.664, 7.28, 13.234], [8.656, 5.58, 6.21], [5.44, 7.683, 12.138], [0.212, 9.227, 6.61], [0.168, 4.159, 11.361], [4.4, 2.756, 8.587], [6.119, 5.339, 12.919], [8.275, 7.118, 6.691], [8.916, 6.763, 9.567], [0.581, 7.948, 17.862], [4.267, 8.167, 5.248], [3.259, 9.254, 5.998], [3.869, 7.798, 8.366], [1.657, 8.867, 5.887], [5.261, 3.991, 6.001], [8.451, 2.367, 16.469], [8.442, 6.545, 11.005], [3.54, 9.505, 11.708], [4.216, 2.88, 5.376], [6.516, 0.957, 11.29], [6.362, 1.117, 12.889], [5.329, 6.747, 13.464], [3.484, 3.311, 9.785], [1.594, 2.156, 5.77], [10.28, 0.24, 6.123], [2.362, 7.375, 8.794], [4.643, 8.009, 9.754], [9.669, 6.798, 15.328], [8.092, 7.309, 8.311], [8.293, 1.79, 9.619], [4.088, 3.962, 12.182], [6.484, 3.556, 10.874], [3.715, 9.208, 7.568], [5.701, 3.899, 12.286], [9.149, 8.806, 13.874], [5.203, 6.975, 5.927], [6.512, 7.217, 14.527], [8.313, 3.641, 7.895], [5.105, 0.28, 13.395], [8.615, 10.197, 14.547], [0.012, 2.103, 7.921], [10.379, 6.682, 8.926], [4.516, 6.73, 7.367], [3.172, 1.799, 6.047], [5.078, 5.465, 5.301], [3.427, 1.845, 7.658], [0.763, 5.655, 11.225], [9.998, 3.711, 9.932], [3.462, 0.288, 5.491], [4.916, 3.97, 7.614], [2.494, 0.322, 13.845], [7.812, 0.717, 13.51], [9.313, 2.744, 8.789], [1.311, 7.064, 11.769], [0.502, 9.185, 8.229], [8.269, 0.594, 18.25], [4.427, 4.197, 21.939], [1.951, 2.441, 23.697], [4.76, 5.946, 23.751], [10.01, 2.439, 23.752], [1.951, 5.944, 23.698], [3.064, 2.328, 19.997], [10.124, 6.106, 17.578], [3.317, 9.443, 22.224], [7.2, 9.445, 23.696], [5.905, 7.692, 23.326], [0.653, 4.188, 23.327], [4.427, 0.694, 21.94], [1.899, 7.694, 21.739], [0.652, 7.69, 23.326], [1.038, 8.849, 15.33], [5.843, 5.981, 19.919], [0.656, 0.689, 23.327], [8.568, 9.442, 22.224], [1.373, 5.688, 16.372], [5.819, 9.44, 19.868], [9.68, 0.691, 21.939], [4.338, 2.27, 17.828], [7.15, 7.69, 21.739], [0.723, 2.894, 15.094], [1.951, 9.442, 23.697], [5.884, 2.452, 16.381], [7.201, 5.945, 23.699], [8.753, 4.409, 18.064], [3.068, 9.433, 20.037], [7.19, 4.355, 19.584], [4.337, 8.983, 16.248], [5.858, 2.535, 19.386], [1.739, 7.641, 19.605], [1.84, 4.074, 19.595], [3.316, 5.946, 22.224], [5.902, 0.692, 23.327], [4.759, 9.442, 23.751], [7.197, 2.442, 23.696], [4.403, 9.372, 18.358], [9.665, 9.403, 18.482], [10.01, 5.94, 23.749], [1.9, 4.193, 21.741], [3.216, 7.597, 18.206], [8.566, 2.44, 22.225], [8.567, 5.94, 22.224], [4.757, 2.446, 23.752], [8.376, 9.363, 20.092], [0.52, 2.364, 19.904], [7.582, 9.963, 15.766], [9.677, 4.188, 21.94], [8.335, 2.519, 20.021], [3.317, 2.445, 22.224], [7.149, 0.692, 21.74], [3.445, 4.157, 18.26], [5.902, 4.194, 23.328], [9.622, 2.43, 18.373], [7.147, 4.194, 21.741], [8.333, 5.978, 20.164], [1.9, 0.695, 21.739], [9.678, 7.691, 21.937], [7.153, 7.641, 19.619], [0.548, 9.443, 19.902], [3.029, 5.913, 20.105], [6.815, 0.744, 19.68], [6.223, 4.723, 17.798], [4.428, 7.694, 21.938], [10.01, 9.44, 23.751], [1.732, 0.692, 19.597], [0.331, 0.654, 17.878], [4.507, 5.881, 18.414], [5.904, 7.772, 17.97], [8.382, 6.042, 13.575], [5.639, 7.659, 16.125], [2.906, 7.028, 11.563], [2.752, 7.384, 15.845], [3.005, 2.533, 16.29], [3.093, 0.535, 17.992], [9.9, 0.596, 14.874], [1.743, 3.879, 16.263], [8.632, 7.612, 18.098], [7.992, 4.507, 14.96], [7.08, 0.988, 16.684], [0.625, 5.854, 19.323], [6.215, 2.705, 13.268], [4.532, 6.168, 16.421], [7.17, 3.868, 16.469], [9.295, 2.725, 14.369], [9.601, 4.14, 12.587], [0.728, 3.655, 17.837], [1.541, 0.79, 15.673], [5.657, 0.472, 17.877]]}, "structure_after_r2SCAN": {"cell_angstrom": [10.5, 10.5, 29.0], "elements": "Si Si O O O O Si Si O Si Si Si O O Si O O O O O Si Si Si O Si Si O O Si Si O Si O O O O O Si Si O O O O O O O O O O O Si O Si O O O Si O O O Si O O O O O O O O Si Si O O O O O O O O Hf Hf O Hf Hf O O Hf O O Hf Hf O O O Hf O O O O O O O Hf O O Hf Hf Hf Hf O O Hf Hf O O O Hf Hf O O O O O O Hf O O Hf Hf O O O O Hf O O Hf O O O Hf O Hf O Dy Ga O Dy O O O Ga O O Ga O O O Ga Dy O O Dy O", "tags": "01010001011101111101010101100000111011110001101110110101101000011001101012222211222222211221121212121111111222211221222111212212121221111122111111111111111111111111", "positions_angstrom": [[0.085, 1.847, 6.319], [0.934, 7.935, 9.18], [5.733, 1.923, 8.982], [3.679, 1.374, 11.666], [9.48, 2.924, 5.688], [9.494, 8.159, 6.259], [8.336, 3.964, 6.315], [10.795, 7.723, 14.532], [6.788, 7.422, 6.029], [3.234, 2.883, 11.382], [6.837, 1.984, 10.147], [3.859, 0.099, 12.683], [6.843, 3.628, 5.74], [0.891, 8.157, 10.783], [4.338, 7.913, 11.259], [1.651, 3.104, 11.627], [4.174, 6.669, 14.048], [0.969, 7.005, 13.205], [8.656, 5.58, 6.21], [5.662, 7.445, 12.045], [0.212, 9.227, 6.61], [0.346, 4.056, 11.325], [4.4, 2.756, 8.587], [6.355, 5.135, 12.961], [8.275, 7.118, 6.691], [8.92, 6.733, 9.562], [1.196, 7.53, 17.846], [4.267, 8.167, 5.248], [3.259, 9.254, 5.998], [3.869, 7.798, 8.366], [1.657, 8.867, 5.887], [5.261, 3.991, 6.001], [8.94, 2.037, 16.439], [8.524, 6.432, 11.004], [3.816, 9.365, 11.642], [4.216, 2.88, 5.376], [6.669, 0.812, 11.233], [6.636, 0.915, 12.854], [5.612, 6.582, 13.429], [3.557, 3.279, 9.836], [1.594, 2.156, 5.77], [10.28, 0.24, 6.123], [2.362, 7.375, 8.794], [4.758, 7.922, 9.686], [10.045, 6.508, 15.309], [8.092, 7.309, 8.311], [8.315, 1.718, 9.526], [4.272, 3.79, 12.263], [6.605, 3.433, 10.888], [3.715, 9.208, 7.568], [5.893, 3.713, 12.343], [9.509, 8.523, 13.814], [5.203, 6.975, 5.927], [6.85, 7.054, 14.43], [8.313, 3.641, 7.895], [5.37, 0.084, 13.35], [8.976, 9.947, 14.416], [0.012, 2.103, 7.921], [10.381, 6.706, 8.914], [4.516, 6.73, 7.367], [3.172, 1.799, 6.047], [5.078, 5.465, 5.301], [3.427, 1.845, 7.658], [0.951, 5.534, 11.086], [10.059, 3.623, 9.95], [3.462, 0.288, 5.491], [4.916, 3.97, 7.614], [2.776, 0.069, 13.802], [8.094, 0.439, 13.398], [9.313, 2.744, 8.789], [1.512, 6.914, 11.7], [0.502, 9.185, 8.229], [8.838, 0.195, 18.197], [5.064, 3.777, 21.927], [2.587, 2.022, 23.684], [5.396, 5.527, 23.738], [10.646, 2.019, 23.739], [2.587, 5.524, 23.685], [3.672, 1.935, 19.966], [10.683, 5.674, 17.648], [3.953, 9.024, 22.211], [7.836, 9.025, 23.683], [6.541, 7.273, 23.313], [1.29, 3.769, 23.314], [5.064, 0.275, 21.927], [2.536, 7.274, 21.726], [1.289, 7.27, 23.313], [1.381, 8.567, 15.331], [6.427, 5.598, 19.898], [1.292, 0.27, 23.314], [9.204, 9.023, 22.211], [1.849, 5.321, 16.349], [6.439, 9.025, 19.865], [10.316, 0.271, 21.926], [4.842, 1.858, 17.841], [7.786, 7.27, 21.726], [1.164, 2.606, 15.112], [2.587, 9.022, 23.684], [6.357, 2.053, 16.365], [7.838, 5.525, 23.686], [9.304, 3.999, 18.083], [3.676, 9.019, 20.052], [7.757, 3.954, 19.581], [4.803, 8.654, 16.294], [6.456, 2.143, 19.37], [2.332, 7.238, 19.619], [2.436, 3.684, 19.595], [3.952, 5.526, 22.212], [6.539, 0.273, 23.314], [5.395, 9.023, 23.738], [7.834, 2.022, 23.683], [4.986, 8.984, 18.386], [10.266, 8.999, 18.459], [10.647, 5.521, 23.736], [2.536, 3.773, 21.728], [3.789, 7.203, 18.226], [9.203, 2.02, 22.212], [9.203, 5.521, 22.211], [5.393, 2.026, 23.739], [8.994, 8.971, 20.064], [1.117, 1.957, 19.873], [8.014, 9.674, 15.675], [10.314, 3.769, 21.927], [8.935, 2.092, 20.01], [3.953, 2.025, 22.211], [7.786, 0.272, 21.727], [3.998, 3.774, 18.22], [6.538, 3.774, 23.315], [10.191, 2.044, 18.369], [7.784, 3.774, 21.728], [8.931, 5.566, 20.144], [2.536, 0.275, 21.726], [10.314, 7.272, 21.924], [7.744, 7.237, 19.603], [1.152, 9.043, 19.875], [3.635, 5.495, 20.087], [7.423, 0.341, 19.676], [6.765, 4.346, 17.792], [5.065, 7.275, 21.925], [10.646, 9.02, 23.738], [2.318, 0.288, 19.607], [0.888, 0.266, 17.845], [5.08, 5.492, 18.383], [6.478, 7.379, 17.931], [8.681, 5.81, 13.625], [6.079, 7.331, 16.106], [3.104, 6.885, 11.494], [3.142, 7.11, 15.954], [3.446, 2.102, 16.331], [3.665, 0.125, 18.037], [10.271, 0.354, 14.684], [2.278, 3.524, 16.269], [9.232, 7.211, 18.103], [8.367, 4.205, 14.951], [7.602, 0.633, 16.696], [1.21, 5.464, 19.362], [6.467, 2.493, 13.257], [5.004, 5.822, 16.377], [7.615, 3.475, 16.442], [9.752, 2.504, 14.343], [9.854, 4.035, 12.603], [1.264, 3.33, 17.851], [1.883, 0.485, 15.649], [6.218, 0.09, 17.904]]}, "notes_on_the_results": {"known_limit": "Where our DFT code holds a lanthanide's 4f shell in the core, it uses pslibrary's PAW files with an added f projector. That projector was set by agreement with VASP, so a repeat in VASP isn't wholly independent. "}, "run_times": ["melt and quench of 2 cells with the learned potential PET-MAD, 64 runs (164 atoms): 2,379 to 7,115 s each on 4 vCPUs (AMD EPYC, Intel Xeon).", "r²SCAN relaxation in our DFT code, 128 runs (164 atoms): 133 to 1,207 s each on 16 vCPUs (AMD EPYC, Intel Xeon).", "HSE06 single point in our DFT code, 4 runs (164 atoms): 446 to 975 s each on 16 vCPUs (AMD EPYC, Intel Xeon)."]}